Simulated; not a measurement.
{"formula": "Zr7Ir3", "space_group": "P6_3mc", "property": "Bader charges", "method": {"name": "r²SCAN, with Bader's analysis of the density", "program": "our DFT code", "known_error": "In our tests on over 100 crystals, our DFT code's and VASP's mean charges of an element differed by 0.01 e in the median, and by about 0.3 e at most, in perchlorates, where our DFT code's match a calculation with all the electrons."}, "notes": ["Sites are numbered by element in the order of the structure's list, and are given only where an element's atoms differ by 0.05 e or more.", "A Bader charge is not an oxidation state: in a salt it's usually smaller, and in an alloy it also counts how the atoms share the space.", "Our own script averages the atoms' charges, and gives any maximum of the density on a bond between two like atoms of a non-metal or metalloid to those atoms.", "Electrons between the atoms, as in an electride, count as an atom's unless the density has a maximum there.", "The values leave out spin–orbit coupling."], "values": {"mean_charges_e": {"Zr": 1.16, "Ir": -2.72}, "charges_of_unlike_sites_e": {"Zr1": 1.1, "Zr2": 1.34, "Zr3": 1.02}, "mean_basin_volumes_Å3": {"Zr": 17.5, "Ir": 29.8}}, "structure": {"cell": {"a": 9.231, "c": 5.743}, "sites": [["Zr", "2b", "1/3", "2/3", 0], ["Zr", "6c", 0.1322, 0.8678, 0.195], ["Zr", "6c", 0.4633, 0.5367, 0.4885], ["Ir", "6c", 0.1891, 0.8109, 0.745]], "relaxed_in": "r²SCAN", "starting_structure": "a calculated one from the Alexandria database"}, "ground_state": {"method": "r²SCAN", "program": "our DFT code", "energy_above_hull_meV_per_atom": 28, "magnetic_order": "none"}, "run_times": {"this_property": ["Our DFT code, r²SCAN single point with Bader charges (20 atoms, 324 k-points): 48 s on 16 vCPUs (Intel Xeon)."]}}